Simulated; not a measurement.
{"formula": "Ca4Al5Si6", "space_group": "Cmc2_1", "property": "relaxed structure and formation energy", "method": {"name": "r²SCAN", "program": "dft", "known_error": "On alloys and other crystals with few anions or none in our tests, it missed measured formation enthalpies by 0.05 eV per atom and volumes by 1.5% on average. Its competing phases and elements may have used any of our builds. Put on one zero, their energies agreed within 0.13 meV per atom in nine of ten, but about one magnetic run in fifty ended in another state."}, "notes": ["A learned potential took the relaxation's first steps, and DFT finished it. No distortion of lower symmetry was looked for, except any that an order of spins or orbitals brings, so the crystal may be unstable against one.", "The hull is built from a list of measured and predicted phases of these elements, in the same method. Most of those were relaxed by a learned potential and then loosely by DFT, which in a few left the potential's cell as it was.", "The states at the Fermi level are averaged over about 0.1 eV.", "A label such as Ca1 counts that element's sites, in the structure's order.", "The formation energy is relative to fcc Ca, fcc Al and diamond Si.", "Our list of phases has no other structure of this formula, so none was compared."], "structure": {"cell": {"a": 4.325, "b": 18.753, "c": 15.428}, "sites": [["Ca", "4a", 0, 0.0066, 0], ["Ca", "4a", 0, 0.028, 0.2687], ["Ca", "4a", 0, 0.1693, 0.8096], ["Ca", "4a", 0, 0.1758, 0.4451], ["Al", "4a", 0, 0.144, 0.1295], ["Al", "4a", 0, 0.2973, 0.1273], ["Al", "4a", 0, 0.3484, 0.7673], ["Al", "4a", 0, 0.3564, 0.4857], ["Al", "4a", 0, 0.4337, 0.1847], ["Si", "4a", 0, 0.1199, 0.6243], ["Si", "4a", 0, 0.2157, 0.9957], ["Si", "4a", 0, 0.2215, 0.2605], ["Si", "4a", 0, 0.4314, 0.6305], ["Si", "4a", 0, 0.432, 0.8959], ["Si", "4a", 0, 0.4439, 0.3559]], "relaxed_in": "r²SCAN", "before_relaxation": {"source": "a calculated one from the Alexandria database", "space_group": "Cmc2_1", "cell": {"a": 4.293, "b": 18.922, "c": 15.515}, "sites": [["Ca", "4a", 0, 0.0073, 0], ["Ca", "4a", 0, 0.03, 0.2677], ["Ca", "4a", 0, 0.1674, 0.8094], ["Ca", "4a", 0, 0.1769, 0.4448], ["Al", "4a", 0, 0.1463, 0.1288], ["Al", "4a", 0, 0.2982, 0.1253], ["Al", "4a", 0, 0.3469, 0.7693], ["Al", "4a", 0, 0.3571, 0.4833], ["Al", "4a", 0, 0.4352, 0.1839], ["Si", "4a", 0, 0.1191, 0.6223], ["Si", "4a", 0, 0.2158, 0.9936], ["Si", "4a", 0, 0.2241, 0.2605], ["Si", "4a", 0, 0.4304, 0.6302], ["Si", "4a", 0, 0.4313, 0.8971], ["Si", "4a", 0, 0.4456, 0.3554]]}}, "values": {"formation_energy_eV_per_atom": -0.351, "energy_above_hull_meV_per_atom": 56, "cohesive_energy_eV_per_atom": 3.97, "band_gap_eV": 0.0, "states_at_fermi_level_per_eV_per_atom": 0.2, "unenhanced_sommerfeld_coefficient_mJ_per_K2_per_mol_of_atoms": 0.46, "density_g_per_cm3": 2.46, "volume_Å3_per_atom": 20.85, "magnetic_order": "none", "dimensions_of_bonding": 3, "is_polar": true, "nearest_neighbours_Å": {"Si–Si": 2.41, "Al–Si": 2.46, "Ca–Si": 2.96}, "neighbours": {"Ca1": "7 Si at 3.03 to 3.24 Å, 3 Al (1 at 3.26 and 2 at 3.37 Å) and 2 Ca at 3.52 and 3.63 Å", "Ca2": "8 Si (6 at 3.00 to 3.13 and 2 at 3.56 to 3.63 Å), 5 Al (1 at 3.06, 2 at 3.08 and 2 at 3.17 Å) and 2 Ca at 3.63 and 3.75 Å", "Ca3": "6 Si (2 at 3.00, 2 at 3.07 and 2 at 3.11 Å), 7 Al at 3.42 to 3.60 Å and 1 Ca at 3.75 Å", "Ca4": "6 Si at 2.96 to 3.07 Å, 5 Al (1 at 3.44, 2 at 3.52 and 2 at 3.58 Å) and 1 Ca at 3.52 Å", "Al1": "4 Si (1 at 2.46, 1 at 2.49 and 2 at 2.58 Å), 5 Al (1 at 2.88, 2 at 3.04 and 2 at 3.10 Å) and 2 Ca at 3.06 and 3.26 Å", "Al2": "4 Si (1 at 2.50, 1 at 2.54 and 2 at 2.66 Å), 2 Al at 2.71 and 2.88 Å and 4 Ca (2 at 3.58 and 2 at 3.60 Å)", "Al3": "4 Si (3 at 2.53 and 1 at 2.62 Å), 2 Al at 3.04 Å and 5 Ca (2 at 3.17, 1 at 3.42 and 2 at 3.52 Å)", "Al4": "4 Si (2 at 2.56, 1 at 2.59 and 1 at 2.64 Å), 2 Al at 3.10 Å and 5 Ca (2 at 3.37, 1 at 3.44 and 2 at 3.51 Å)", "Al5": "4 Si (2 at 2.56, 1 at 2.65 and 1 at 2.66 Å), 1 Al at 2.71 Å and 4 Ca (2 at 3.08 and 2 at 3.48 Å)", "Si1": "4 Al (2 at 2.56 and 2 at 2.66 Å) and 4 Ca (3 at 2.96 to 3.05 and 1 at 3.56 Å)", "Si2 and Si3": "4 Al at 2.46 to 2.56 Å and 3 Ca at 2.97 to 3.07 Å [more Ca from 3.63 Å]", "Si4": "5 Al at 2.58 to 2.66 Å and 4 Ca (2 at 3.13 and 2 at 3.18 Å)", "Si5": "1 Si at 2.41 Å, 1 Al at 2.53 Å (Si–Si–Al 114°) and 6 Ca (2 at 3.01, 2 at 3.03 and 2 at 3.06 Å)", "Si6": "1 Si at 2.41 Å, 2 Al at 2.59 and 2.65 Å and 6 Ca (2 at 3.00, 2 at 3.11 and 2 at 3.24 Å)"}, "lowest_mixture_of_other_formulas": [{"formula": "CaAl2Si2", "space_group": "P-3m1", "share_of_atoms": 0.667, "formation_energy_eV_per_atom": -0.356, "structure_is_from": "the Materials Project"}, {"formula": "CaAlSi", "space_group": "P-6m2", "share_of_atoms": 0.2, "formation_energy_eV_per_atom": -0.445, "structure_is_from": "the Materials Project"}, {"formula": "CaSi", "space_group": "Cmcm", "share_of_atoms": 0.133, "formation_energy_eV_per_atom": -0.609, "structure_is_from": "the Materials Project"}], "energy_above_that_mixture_meV_per_atom": 56}, "notes_on_the_results": {"notes": ["No moments survive from a start with parallel spins."]}, "run_times": {"relaxation_and_ground_state": ["The learned potential PET-MAD, first guess at the structure, which DFT may not use (30 atoms): 12 s on 4 vCPUs (AMD EPYC).", "r²SCAN single point, 4 runs (30 atoms): from 12 s (81 k-points, light settings) to 28 s (160 k-points) on 16 vCPUs (AMD EPYC), summing to 85 s.", "r²SCAN relaxation, 2 runs (30 atoms): 40 s (80 k-points, 8 steps) and 54 s (160 k-points, 6 steps) on 16 vCPUs (AMD EPYC).", "r²SCAN single point with band energies (30 atoms, 96 k-points, bands at 98 k-points): 37 s on 16 vCPUs (AMD EPYC).", "Together these used 58 vCPU-minutes."]}}